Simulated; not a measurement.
{"formula": "La2MgNi4Ge3", "space_group": "P-4m2", "property": "Bader charges", "method": {"name": "r²SCAN, with Bader's analysis of the density", "program": "our DFT code", "known_error": "In our tests on over 100 crystals, our DFT code's and VASP's mean charges of an element differed by 0.01 e in the median, and by about 0.3 e at most, in perchlorates, where our DFT code's match a calculation with all the electrons."}, "notes": ["Sites are numbered by element in the order of the structure's list, and are given only where an element's atoms differ by 0.05 e or more.", "A Bader charge is not an oxidation state: in a salt it's usually smaller, and in an alloy it also counts how the atoms share the space.", "Our own script averages the atoms' charges, and gives any maximum of the density on a bond between two like atoms of a non-metal or metalloid to those atoms.", "Electrons between the atoms, as in an electride, count as an atom's unless the density has a maximum there."], "structure": {"cell": {"a": 4.191, "c": 9.927}, "sites": [["La", "2g", 0, 0.5, 0.2593], ["Mg", "1a", 0, 0, 0], ["Ni", "1c", 0.5, 0.5, 0.5], ["Ni", "1d", 0, 0, 0.5], ["Ni", "2g", 0, 0.5, 0.862], ["Ge", "1b", 0.5, 0.5, 0], ["Ge", "2g", 0, 0.5, 0.621]], "relaxed_in": "r²SCAN", "starting_structure": "a calculated one from the Alexandria database"}, "values": {"mean_charges_e": {"La": 1.49, "Mg": 1.48, "Ni": -0.66, "Ge": -0.6}, "charges_of_unlike_sites_e": {"Ni1": -0.32, "Ni2": -0.34, "Ni3": -1.0, "Ge1": -0.89, "Ge2": -0.46}, "mean_basin_volumes_Å3": {"La": 21.1, "Mg": 6.3, "Ni": 16.8, "Ge": 19.6}}, "ground_state": {"method": "r²SCAN", "program": "our DFT code", "energy_above_hull_meV_per_atom": 25, "magnetic_order": "none"}, "run_times": {"this_property": ["Our DFT code, r²SCAN single point with Bader charges (10 atoms, 576 k-points): 56 s on 4 vCPUs (AMD EPYC)."]}}